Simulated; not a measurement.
{"material": "amorphous Al₅₁Ta₂₅Zr₂₄ oxide", "family": "amorphous high-κ oxides", "design": {"base": "Al", "second": "Zr", "second_percent": 24, "third": "Ta", "third_percent": 25, "fourth": null, "fourth_percent": 0, "nitrogen": 0}, "nominal_atomic_percent": {"Al": 17.77, "O": 65.16, "Ta": 8.71, "Zr": 8.36}, "method": "One cell of this glass, which learned potentials quenched from the melt and DFT then relaxed. One cell's values scatter about the glass's. Springs kept the hot anions from pairing. So fast a quench leaves more disorder than a real glass has, and the composition may really crystallise or unmix. VASP then calculated the cells in r²SCAN+rVV10 at one k-point, without spin. A cell counts as relaxed if no force is over 0.15 eV/Å. A learned potential proposes how the ions follow a strain or a field, and directions in which it slides are pinned. That can leave one cell's modulus a fifth too high. The moduli are Voigt's averages, an upper bound. Neighbours are counted within 1.32 times the cation's usual distance to its three nearest anions, and their means are over the cations. The mean bond length averages each kind of bond's median. The formation energy is from the elements' crystals and molecules, whose runs had their own cutoff and k-meshes, with no correction. The electrons' responses are plain r²SCAN's. The spectrum is of independent electrons on a finer mesh, with the empty bands raised by HSE06's shift. Tauc's line is fitted where α is 30,000 to 200,000 per cm, and no gap is given where it ends well below the cells' lowest transitions. The index is at 633 nm, from ε∞ in a finite field, with that spectrum's dispersion.", "check_against_measurements": {"summary": "Against measurements on dense films and bulk glasses of oxides and oxynitrides, this method's mean error, and its root-mean-square error in a change, were: density 1% low and 5% (45 cases); Young's modulus 18% low and 21% (29 cases); index 1% high and 3% (34 cases); dielectric constant κ 3% low and 37% (76 cases); Tauc gap 13% low and 23% (31 cases, and 1 with no value). Over amorphous materials of all sorts, they were 1% high and 2% for 50 bond lengths, and 1% high and 13% for 53 coordination numbers. No formation energy or thermal conductivity was compared.", "properties": {"density": {"bar": "met", "least_change_taken_as_resolved": "12%"}, "Young's modulus": {"bar": "missed, with an error in a change of 21% (23% among films), against a bar of 11% and 64% for predicting no change", "least_change_taken_as_resolved": "26%"}, "refractive index": {"bar": "missed, with an error in a change of 4.1% among films, against a bar of 3.5% and 19% for predicting no change", "least_change_taken_as_resolved": "7%"}, "dielectric constant κ": {"bar": "missed, with an error in a change of 37% (45% among films), against a bar of 15% and 90% for predicting no change", "least_change_taken_as_resolved": "57%"}, "Tauc gap": {"bar": "missed, with an error in a change of 23%, against a bar of 9% and 39% for predicting no change", "least_change_taken_as_resolved": "26%"}, "mean bond length": {"bar": "missed, with an error in a change of 2.7% among films, against a bar of 2% and 22% for predicting no change", "least_change_taken_as_resolved": "4%"}, "mean coordination number": {"bar": "missed, with an error in a change of 13% (15% among films), against a bar of 10% and 69% for predicting no change", "least_change_taken_as_resolved": "17%"}}}, "atoms_in_the_cell": {"Al": 18, "O": 65, "Ta": 8, "Zr": 9}, "density_g_per_cm3": 5.359, "youngs_modulus_gpa": 133.722, "mean_coordination": 5.457, "mean_bond_length_angstrom": 1.956, "formation_energy_ev_per_atom": -3.27, "bulk_modulus_gpa": 122.171, "shear_modulus_gpa": 50.745, "failures": [], "structure_from_the_learned_potential": {"cubic_cell_side_angstrom": 10.561, "positions_angstrom": {"Al": [[1.131, 3.971, 4.017], [3.622, 4.427, 8.73], [10.067, 6.67, 3.352], [4.194, 8.384, 10.39], [9.286, 4.902, 5.727], [5.643, 0.101, 3.948], [7.303, 9.293, 9.015], [3.807, 5.416, 0.675], [2.9, 0.141, 5.801], [6.307, 6.66, 1.394], [2.414, 7.325, 2.697], [4.321, 1.515, 7.997], [3.33, 9.923, 2.061], [0.067, 8.92, 4.653], [8.101, 2.058, 1.917], [9.296, 4.807, 8.277], [0.979, 2.723, 6.478], [1.793, 7.066, 9.219]], "O": [[3.621, 8.554, 3.172], [7.419, 3.679, 2.135], [1.701, 0.229, 2.184], [3.338, 7.907, 8.897], [0.618, 7.216, 0.036], [3.136, 2.697, 8.747], [5.481, 2.402, 0.963], [5.338, 2.874, 3.965], [10.482, 5.369, 4.498], [0.981, 6.373, 7.839], [5.617, 8.53, 9.166], [8.68, 1.779, 6.897], [7.875, 4.414, 4.83], [7.534, 7.857, 1.327], [2.451, 0.259, 10.111], [2.956, 6.392, 4.206], [9.747, 10.195, 3.687], [4.731, 6.949, 0.737], [3.6, 5.11, 7.153], [4.302, 0.785, 2.781], [0.613, 3.944, 2.368], [8.947, 7.873, 3.933], [7.346, 9.966, 0.078], [0.006, 0.785, 10.275], [2.376, 5.88, 1.669], [5.163, 5.229, 4.999], [0.377, 2.414, 4.734], [4.692, 9.832, 0.803], [6.253, 6.338, 3.105], [2.59, 8.594, 0.942], [9.658, 8.896, 1.088], [1.373, 10.286, 4.912], [8.928, 6.076, 7.038], [7.095, 0.493, 4.916], [0.285, 3.309, 10.127], [9.383, 9.389, 6.154], [9.685, 5.573, 9.78], [6.199, 8.984, 3.482], [9.733, 1.729, 2.332], [8.616, 10.468, 8.509], [4.704, 4.517, 1.996], [8.479, 7.914, 9.09], [0.743, 8.802, 8.76], [5.49, 1.084, 9.258], [3.397, 7.918, 6.254], [2.691, 2.737, 0.87], [2.779, 3.191, 3.665], [8.066, 3.659, 8.864], [4.93, 4.559, 9.892], [5.075, 2.621, 6.896], [3.664, 10.464, 7.508], [0.706, 1.816, 8.036], [2.623, 1.869, 6.108], [0.611, 7.713, 5.816], [6.511, 9.914, 7.421], [4.462, 10.137, 5.184], [7.051, 0.66, 2.343], [1.842, 4.232, 5.702], [9.663, 6.028, 1.786], [0.82, 7.853, 3.231], [7.322, 5.723, 0.297], [5.85, 7.794, 6.229], [2.538, 5.394, 9.822], [7.868, 1.975, 0.137], [10.139, 3.902, 6.958]], "Ta": [[8.011, 0.132, 6.479], [0.458, 0.977, 3.41], [1.643, 1.901, 9.832], [9.074, 7.137, 0.255], [3.973, 2.721, 2.261], [6.404, 4.476, 3.72], [4.721, 8.766, 7.4], [6.0, 0.605, 0.414]], "Zr": [[8.067, 9.25, 2.682], [3.971, 3.573, 5.616], [2.127, 6.308, 6.073], [10.025, 7.863, 7.503], [0.853, 9.481, 0.123], [0.686, 4.955, 0.746], [6.779, 3.842, 10.481], [9.245, 1.768, 8.945], [4.885, 7.488, 4.499]]}}, "structure_relaxed_by_dft": {"cubic_cell_side_angstrom": 10.554, "positions_angstrom": {"Al": [[1.125, 3.954, 4.027], [3.613, 4.393, 8.717], [10.063, 6.68, 3.348], [4.195, 8.284, 10.387], [9.282, 4.905, 5.718], [5.731, 0.258, 3.866], [7.27, 9.319, 9.13], [3.779, 5.376, 0.671], [2.883, 0.209, 5.749], [6.317, 6.638, 1.388], [2.41, 7.326, 2.669], [4.318, 1.454, 8.02], [3.355, 9.884, 2.044], [0.042, 8.93, 4.647], [8.141, 2.108, 1.913], [9.279, 4.817, 8.262], [0.953, 2.731, 6.502], [1.77, 7.02, 9.193]], "O": [[3.652, 8.527, 3.172], [7.429, 3.722, 2.13], [1.784, 0.259, 2.235], [3.338, 7.844, 8.888], [0.609, 7.197, 0.019], [3.146, 2.658, 8.759], [5.494, 2.504, 0.92], [5.341, 2.819, 3.928], [10.475, 5.375, 4.495], [0.969, 6.348, 7.801], [5.651, 8.408, 9.213], [8.732, 1.766, 6.932], [7.877, 4.37, 4.847], [7.543, 7.826, 1.343], [2.463, 0.253, 10.118], [2.957, 6.368, 4.171], [9.75, 10.204, 3.661], [4.723, 6.886, 0.763], [3.604, 5.078, 7.138], [4.48, 0.802, 2.404], [0.618, 3.935, 2.385], [8.941, 7.891, 3.911], [7.263, 9.993, 0.223], [0.017, 0.755, 10.284], [2.356, 5.869, 1.65], [5.145, 5.192, 4.983], [0.349, 2.424, 4.762], [4.665, 9.695, 0.762], [6.278, 6.308, 3.1], [2.56, 8.541, 0.974], [9.661, 8.889, 1.077], [1.329, 10.306, 4.94], [8.899, 6.08, 7.024], [7.091, 0.511, 4.998], [0.229, 3.273, 10.155], [9.365, 9.384, 6.177], [9.679, 5.56, 9.764], [6.211, 9.052, 3.474], [9.767, 1.738, 2.314], [8.539, 10.498, 8.586], [4.664, 4.532, 2.04], [8.471, 7.944, 9.113], [0.766, 8.777, 8.732], [5.395, 1.003, 9.353], [3.443, 7.921, 6.21], [2.671, 2.84, 0.833], [2.752, 3.066, 3.672], [8.055, 3.662, 8.822], [4.908, 4.559, 9.888], [5.077, 2.571, 6.918], [3.746, 10.388, 7.393], [0.699, 1.838, 8.068], [2.576, 1.89, 6.209], [0.61, 7.716, 5.8], [6.466, 9.882, 7.494], [4.323, 0.026, 4.852], [7.072, 0.758, 2.431], [1.853, 4.233, 5.68], [9.672, 6.019, 1.788], [0.825, 7.859, 3.231], [7.323, 5.725, 0.265], [5.877, 7.826, 6.18], [2.51, 5.358, 9.794], [7.879, 2.008, 0.156], [10.143, 3.926, 6.959]], "Ta": [[7.998, 0.129, 6.548], [0.49, 0.996, 3.426], [1.634, 1.898, 9.846], [9.062, 7.124, 0.253], [3.96, 2.749, 2.229], [6.414, 4.443, 3.725], [4.761, 8.679, 7.461], [5.864, 0.616, 0.566]], "Zr": [[8.069, 9.286, 2.639], [3.967, 3.513, 5.627], [2.14, 6.32, 6.039], [10.011, 7.848, 7.485], [0.857, 9.443, 0.103], [0.677, 4.931, 0.749], [6.787, 3.846, 10.431], [9.239, 1.793, 8.983], [4.913, 7.437, 4.454]]}}, "run_times": ["melt and quench on the learned potential PET-MAD-S 1.6 (with VASP's single points, to correct its pressure), 6 runs (97 to 100 atoms): 5,666 to 6,826 s each on 4 vCPUs (AMD EPYC).", "r²SCAN+rVV10 relaxation in VASP, 6 runs (97 to 100 atoms): 208 to 1,193 s each on 16 vCPUs (AMD EPYC, Intel Xeon).", "r²SCAN response to a field in VASP, 4 runs (97 to 100 atoms): 681 to 1,094 s each on 16 vCPUs (AMD EPYC, Intel Xeon).", "r²SCAN+rVV10 force constants in VASP, 4 runs (97 to 100 atoms): 351 to 567 s each on 16 vCPUs (AMD EPYC).", "r²SCAN+rVV10 elastic constants in VASP, 6 runs (97 to 100 atoms): 543 to 970 s each on 16 vCPUs (AMD EPYC, Intel Xeon).", "HSE06 levels in VASP, 4 runs (97 to 100 atoms): 129 to 170 s each on 16 vCPUs (Intel Xeon).", "r²SCAN optical spectrum in VASP, 4 runs (97 to 100 atoms): 385 to 429 s each on 16 vCPUs (AMD EPYC, Intel Xeon)."]}